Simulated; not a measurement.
{"formula": "AlN", "space_group": "P6_3mc", "property": "the optical frequencies, with the atoms that move in each", "method": {"name": "lattice dynamics at Γ, starting from the crystal as relaxed in r²SCAN+D4", "program": "our DFT code", "run_in": "r²SCAN+D4", "as_run": ["Our DFT code calculated the vibrations at Γ from displacements in r²SCAN+D4, for the relaxed crystal."], "in_general": "The harmonic frequencies at the zone centre of the primitive cell are calculated in the ground state's own method and magnetic order, for a metal or an insulator. They leave out the longitudinal shift, anharmonicity and the rest of the zone, so they can't show that a crystal is stable. Against 15 or more crystals' measurements, r²SCAN's and HSE06's highest frequency was typically 2 or 3% off, more if soft. Our DFT code gives the force constants, or VASP the forces on displaced atoms, from which our own scripts take them. The scripts impose the crystal's symmetry and the acoustic sum rule, and find the modes."}, "notes": ["Our DFT code calculated the vibrations at Γ from displacements in r²SCAN+D4, for the relaxed crystal."], "values": {"lowest_optical_vibration_at_Γ_in_cm⁻¹": 250, "highest_vibration_at_Γ_without_the_longitudinal_shift_in_cm⁻¹": 747}, "structure": {"cell": {"a": 3.099, "c": 4.963}, "sites": [["Al", "2b", "1/3", "2/3", 0], ["N", "2b", "1/3", "2/3", 0.3818]], "relaxed_in": "r²SCAN+D4", "starting_structure": "a measured one from the Crystallography Open Database"}, "notes_on_the_results": {"notes": ["Optical vibrations at Γ in cm⁻¹, each with the element that has the largest share of its kinetic energy: 250 (×2, 71% Al), 563 (100% Al), 627 (66% N), 672 (×2, 71% N), 685 (×2, 66% N), 747 (100% N). In a polar crystal these are the transverse frequencies.", "Each element's frequency in cm⁻¹, if one of its atoms moved in every primitive cell, all in step, with the other atoms held, as a root mean square over sites and directions: Al 432 and N 594. That leaves out the forces between an atom and its own copies, the nearest 3.1 Å away, so an atom that moved alone could be far faster. The root mean square of all the frequencies at Γ, with the three acoustic ones as zero, is 519 cm⁻¹."]}, "run_times": {"this_calculation": ["Our DFT code, r²SCAN+D4 finite-difference Γ-point phonons with their ground state (4 atoms, 320 k-points): 33 s on 4 vCPUs (Intel Xeon)."]}}